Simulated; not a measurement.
{"formula": "SrYPt2", "space_group": "P4/mmm", "property": "electric field gradients and quadrupole couplings", "method": {"name": "r²SCAN", "program": "dft", "known_error": "These runs use's own PAW data, which differ from the ground state's."}, "notes": ["The gradients are for atoms at rest. Vzz is the tensor's principal value of largest size. A coupling is the size of eQVzz/h, for the isotope's tabulated quadrupole moment Q (Stone, IAEA, INDC(NDS)-0833, 2021).", "Spin–orbit coupling is left out, which can move the gradients at and beside Pt. In our tests it moved some heavy elements' by next to nothing, and Bi's in Bi₂Se₃ by over half.", "We haven't compared a gradient at Pt with measurement, so the known error doesn't cover it."], "caution": "Some of these results are doubtful; see the notes after them.", "structure": {"cell": {"a": 3.546, "c": 7.288}, "sites": [["Sr", "1a", 0, 0, 0], ["Y", "1b", 0, 0, 0.5], ["Pt", "2h", 0.5, 0.5, 0.2875]], "relaxed_in": "r²SCAN", "starting_structure": "a calculated one from the Alexandria database"}, "values": {"sites": {"Sr": {"Vzz_1e21_V_per_m2": -3.34, "asymmetry": 0.0, "isotope": "87Sr", "quadrupole_coupling_size_MHz": 24.6, "highest_NQR_line_MHz": 4.1}, "Y": {"Vzz_1e21_V_per_m2": 3.91, "asymmetry": 0.0}, "Pt": {"Vzz_1e21_V_per_m2": -4.76, "asymmetry": 0.0, "Vzz_axis": "along c (towards a neighbouring Pt)"}}}, "ground_state": {"method": "r²SCAN", "program": "dft", "energy_above_hull_meV_per_atom": 41, "magnetic_order": "none"}, "notes_on_the_results": {"notes": ["By Löwdin's projections in the DFT code, Pt's d orbitals hold 9.13 electrons, and dxy + dx²−y² − (dxz + dyz)/2 − dz² is −0.01, with z along the axis of Vzz. These counts move charge from anions to cations, so they compare only between sites with like neighbours, and to about 0.03 electron. A positive imbalance makes Vzz more positive, but uneven p orbitals, which aren't counted, often outweigh it.", "The gradient at Pt is what is left of large parts that cancel.", "At Sr and Y, a coarser mesh of k-points may change the gradient by up to a quarter, or by 0.04 × 10²¹ V/m² where it is small.", "The remaining notes are on the crystal's structure and ground state.", "Another structure of this formula, one built by analogy with a form of LuYPt₂, in space group Pmn2_1, lies 34 meV per atom below the crystal."]}, "run_times": {"this_property": ["r²SCAN single point with electric field gradients (4 atoms, 10,648 k-points): 85 s on 4 vCPUs (Intel Xeon).", "r²SCAN single point with electric field gradients on a coarser k-mesh as a check (4 atoms, 4,096 k-points): 43 s on 4 vCPUs (Intel Xeon).", "r²SCAN single point (4 atoms, 2,366 k-points): 15 s on 4 vCPUs (AMD EPYC).", "Together these used 9.5 vCPU-minutes."]}}